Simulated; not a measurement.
{"formula": "InSnVF6", "space_group": "P1", "property": "electronic permittivity and Born charges", "method": {"name": "HSE06 perturbation theory, with the ions held, on the structure from r²SCAN+U+rVV10 (U = 1 eV on V), in its magnetic order", "program": "dft", "known_error": "In our tests of HSE06 on 15 magnetic insulators, beside four in which it gave no value or didn't finish, the electronic permittivity was typically 6% from the measured one, and no crystal's mean error was much over 10%, except in two compounds of Eu, whose values were 20 and 51% too high, but no tested crystal was made of layers or chains."}, "notes": ["The indices and the reflectance, at normal incidence, hold well below the gap and above the vibrations, and the polarisability is by Clausius and Mossotti's relation. A single permittivity is a mean over directions, and the single index and the reflectance follow from the mean electronic permittivity. The principal indices are listed lowest first, and the birefringence is their spread.", "Tensors have x along a and y in the plane of a and b, and a Born tensor is that of the atom at its site's listed position, with a row for each direction of the field. An element's sites are numbered in the structure's order.", "The structure's stability wasn't tested in HSE06.", "The values leave out spin–orbit coupling.", "The remaining notes are on the crystal's structure and ground state.", "In our tests on five chlorides and bromides, the gap in r²SCAN with a U was up to 1.5 eV too narrow. We have tested no fluoride, whose gap may be several eV too narrow.", "r²SCAN+U+rVV10 can choose the wrong magnetic order, or give one to a crystal that really has none."], "caution": "The crystal's structure or ground state is in some doubt; see the notes after the results.", "structure": {"cell": {"a": 4.821, "b": 5.713, "c": 5.623, "alpha": 114.36, "beta": 88.95, "gamma": 91.22}, "sites": [["In", "1a", 0, 0, 0], ["Sn", "1a", 0.4684, 0.331, 0.6518], ["V", "1a", 0.5683, 0.6702, 0.3449], ["F", "1a", 0.2888, 0.8154, 0.2246], ["F", "1a", 0.3854, 0.7736, 0.6814], ["F", "1a", 0.3785, 0.3293, 0.2545], ["F", "1a", 0.7585, 0.0163, 0.4694], ["F", "1a", 0.7595, 0.5447, 0.016], ["F", "1a", 0.808, 0.5083, 0.514]], "relaxed_in": "r²SCAN+U+rVV10 (U = 1 eV on V)", "starting_structure": "a calculated one from the Alexandria database"}, "values": {"electronic_permittivity": 3.22, "refractive_index": 1.79, "principal_refractive_indices": [1.746, 1.781, 1.854], "birefringence": 0.109, "reflectance_below_the_gap": 0.081, "electronic_polarisability_Å3_per_formula_unit": 14.3, "electronic_permittivity_tensor": [[3.05, 0, -0.03], [0, 3.33, -0.13], [-0.03, -0.13, 3.27]], "born_charges_e": [{"site": "In", "mean": 1.94, "tensor": [[2.05, -0.03, 0.05], [-0.13, 1.81, -0.01], [0.08, -0.01, 1.96]]}, {"site": "Sn", "mean": 3.14, "tensor": [[2.58, -0.21, 0.09], [-0.07, 3.42, -0.07], [0.07, -0.07, 3.44]]}, {"site": "V", "mean": 3.55, "tensor": [[2.85, -0.2, -0.16], [-0.3, 3.9, -0.4], [-0.18, -0.37, 3.9]]}, {"site": "F1", "mean": -1.4, "tensor": [[-1.43, 0.7, -0.47], [0.89, -1.57, 0.38], [-0.6, 0.4, -1.2]]}, {"site": "F2", "mean": -1.49, "tensor": [[-1.21, 0.2, 0.56], [0.15, -1.61, 0.04], [0.71, -0.03, -1.63]]}, {"site": "F3", "mean": -1.44, "tensor": [[-1.03, -0.28, -0.42], [-0.46, -1.53, 0.16], [-0.4, 0.22, -1.78]]}, {"site": "F4", "mean": -1.42, "tensor": [[-1.23, 0.08, 0.35], [0.22, -1.66, -0.34], [0.35, -0.37, -1.37]]}, {"site": "F5", "mean": -1.48, "tensor": [[-1.19, -0.21, -0.01], [-0.17, -1.13, -0.15], [-0.04, -0.09, -2.13]]}, {"site": "F6", "mean": -1.4, "tensor": [[-1.38, -0.06, 0.01], [-0.12, -1.63, 0.39], [0.02, 0.31, -1.19]]}]}, "ground_state": {"method": "r²SCAN+U+rVV10", "program": "dft", "energy_above_hull_meV_per_atom": 80, "magnetic_order": "ferromagnetic", "kind_of_order_is_decided_in_this_method": false}, "notes_on_the_results": {"notes": ["Light that passes straight through the layers has indices of 1.780 and 1.854, which differ by 0.074.", "The remaining notes are on the crystal's structure and ground state.", "The crystal's relaxation moved far from the starting structure.", "The magnetic order is undecided, since the lowest states are too close to rank with confidence.", "The gap depends on the order: in r²SCAN+U+rVV10 and on the same k-points, another state, with opposed spins and no net moment, has a gap that is 0.08 eV wider."]}, "run_times": {"this_property": ["HSE06 single point (9 atoms, 36 k-points, spin-polarised): 1.9 min on 16 vCPUs (AMD EPYC).", "HSE06 DFPT permittivity and Born charges with their ground state (9 atoms, 36 k-points, further k-points of its own for the field's response, spin-polarised): 4.3 min on 16 vCPUs (AMD EPYC).", "Together these used 1.7 vCPU-hours."]}}